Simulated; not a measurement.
{"formula": "LaRu4P12", "space_group": "Im-3", "property": "the thermal expansion, the Grüneisen parameter, and the volume and bulk modulus when warm", "method": {"name": "quasi-harmonic phonons, starting from the crystal as relaxed in r²SCAN", "program": "The DFT code; the learned potential PET-MAD; the learned potential PET-OMat", "settings": {"functional": "r2SCAN", "axes": false}, "run_in": "r²SCAN", "by_quantity": ["bulk modulus: r²SCAN, Reuss's bound at 300 K", "Grüneisen parameter, linear thermal expansion: r²SCAN, quasi-harmonic to first order, at 300 K", "heat capacity: r²SCAN, quasi-harmonic to first order, at constant pressure, with the electrons' part, if any, at 300 K", "mean linear thermal expansion: r²SCAN, quasi-harmonic to first order"], "in_general": "Phonons at a few wavevectors are calculated with the crystal pulled and pushed, after relaxing it in the chosen functional. Grüneisen's relation gives the expansion, at the volume of 0 K. Further anharmonicity and magnetic disorder are left out. For 50 simple crystals at 300 K, PBEsol and r²SCAN were typically 5–10% off measurement, and one time in ten a quarter off (Adachi, 2009; Corruccini and Gniewek, 1961; others). The DFT code gives the forces and stresses. Our own scripts take the compliance and the phonons by finite differences, and sum over the modes. Learned potentials, on structures that they relaxed, usually guide the choice of wavevectors and swelling.", "caveats": ["Learned potentials only chose its wavevectors and screened its stability.", "This first-order formula was chosen here over the full quasi-harmonic one because it matched measured expansions better, and this crystal may have been among those compared."]}, "notes": ["In DFT the crystal is stable at the wavevectors that were calculated, near the volume that zero-point motion gives it, and hasn't been tested elsewhere. The electrons are smeared by 0.25 eV, which can hide an instability that comes from states near the Fermi level. The crystal is stable throughout the zone in the learned potentials PET-MAD and PET-OMat, on structures that the potentials relaxed and DFT didn't. Left out are defects, melting and other changes of phase, and any anharmonicity beyond the modes' shift with strain."], "values": {"mean_linear_thermal_expansion_at_300_K_by_r²SCAN_in_10⁻⁶/K": 6.7, "mean_linear_thermal_expansion_from_300_to_1000_K_by_r²SCAN_in_10⁻⁶/K": 7.6, "mean_Grüneisen_parameter_at_300_K_by_r²SCAN": 1.5, "thermal_pressure_coefficient_at_300_K_by_r²SCAN_in_MPa/K": 3.39, "Reuss_bulk_modulus_at_300_K_by_r²SCAN_in_GPa": "167.3 (and 172.9 at 0 K without vibrations)", "heat_capacity_at_constant_pressure_at_300_K_by_r²SCAN_in_J/(K·mol_of_atoms)": 21.5, "volume_at_300_K_with_vibrations_by_r²SCAN_in_Å³_per_atom": "15.67 (and 15.54 without them)", "mean_linear_thermal_expansion_at_300_K_in_the_full_quasi-harmonic_approximation_by_r²SCAN_in_10⁻⁶/K": 6.9, "share_of_the_positive_part_of_the_expansion_at_300_K_that_modes_with_a_negative_Grüneisen_parameter_cancel_by_r²SCAN_in_%": 0}, "structure": {"cell": {"a": 8.085}, "sites": [["La", "2a", 0, 0, 0], ["Ru", "8c", 0.25, 0.25, 0.25], ["P", "24g", 0, 0.1439, 0.3583]], "relaxed_in": "r²SCAN", "starting_structure": "a calculated one from the Materials Project"}, "notes_on_the_results": {"notes": ["Thermal expansion, quasi-harmonic to first order, in the DFT code with r²SCAN. The phonons are frozen waves at one special wavevector, in a supercell of 34 atoms, with the crystal pulled and pushed by up to 0.8%. The wavevectors were chosen by the learned potentials PET-MAD and PET-OMat, which give 9.2 and 7.3 × 10⁻⁶/K for the mean coefficient, on structures that the potentials relaxed and DFT didn't. In our tests such a set typically missed a denser one's mean coefficient by 1%, and one time in ten by 4%.", "At 300 K the mean linear coefficient is 6.7 × 10⁻⁶/K. The mean coefficient is 2.6 at 100 K, 5.5 at 200 K, 7.2 at 400 K, 7.5 at 500 K, 7.7 at 700 K, 7.9 at 1000 K and 8.0 at 1300 K, and averages 7.6 from 300 to 1000 K. The modes and the stiffness are kept as at 0 K, so a real crystal's coefficient usually rises further when hot.", "At 300 K the coefficient is the mean Grüneisen parameter, 1.50, times the heat capacity, 2.26 J/(K cm³), over three times the bulk modulus, 169.6 GPa by Reuss's bound, all at the volume that zero-point motion gives at 0 K. The first two multiply to the thermal pressure coefficient, by which the pressure rises at fixed volume: 3.39 MPa/K. The full quasi-harmonic approximation, which lets the crystal soften as it swells and here, as a simplification, takes each frequency as a straight line in the strain, gives 6.9 × 10⁻⁶/K, which is no surer.", "The lowest third of the modes, at 170 cm⁻¹ on average and with 52% of their kinetic energy on Ru, have a Grüneisen parameter of 1.29, and add 2.1 × 10⁻⁶/K to the mean coefficient. For the middle third (299 cm⁻¹, 83% on P) those are 1.50 and 2.2, and for the highest (384 cm⁻¹, 98% on P) 1.74 and 2.3. In our test, a finer set of wavevectors typically moved such a parameter by under 0.1, but by up to 0.4, and a frequency by up to 6%. The electrons add 0.1 × 10⁻⁶/K to the mean coefficient. No mode at these wavevectors has a negative Grüneisen parameter.", "Zero-point motion changes the static crystal's volume by +0.49%, and warming to 300 K by a further +0.34%, which makes 15.67 Å³ per atom. That takes the bulk modulus from the static crystal's 172.9 GPa to 167.3. The heat capacity at 300 K is 21.3 J/(K·mol of atoms) at constant volume, and 21.5 at constant pressure. Of each, 0.1 is the electrons'.", "The calculated modes' frequencies follow, in cm⁻¹ at the volume of 0 K, with each one's Grüneisen parameter under an even pressure in brackets. At H: 3 × 85 (2.72), 3 × 138 (0.83), 3 × 164 (0.68), 3 × 207 (0.94), 215 (1.45), 3 × 221 (1.02), 2 × 235 (1.78), 3 × 236 (1.32), 3 × 286 (0.78), 3 × 312 (1.19), 3 × 327 (1.99), 2 × 339 (2.09), 3 × 345 (1.93), 3 × 356 (1.71), 367 (1.99), 3 × 372 (1.63), 2 × 372 (1.25), 2 × 400 (2.18), 401 (1.94), 3 × 406 (1.91), 467 (1.08)."], "on_the_method": {"caveats": ["The wavevectors were chosen by the learned potentials PET-MAD and PET-OMat, which give 9.2 and 7.3 × 10⁻⁶/K for the mean coefficient, on structures that the potentials relaxed and DFT didn't. In our tests such a set typically missed a denser one's mean coefficient by 1%, and one time in ten by 4%.", "For the middle third (299 cm⁻¹, 83% on P) those are 1.50 and 2.2, and for the highest (384 cm⁻¹, 98% on P) 1.74 and 2.3. In our test, a finer set of wavevectors typically moved such a parameter by under 0.1, but by up to 0.4, and a frequency by up to 6%."]}}, "run_times": {"this_calculation": ["The learned potential PET-MAD, relaxation, and quasi-harmonic phonons in supercells (17-atom unit cell): 83 s on 4 vCPUs (Intel Xeon).", "The learned potential PET-OMat, relaxation, and quasi-harmonic phonons in supercells (17-atom unit cell): 77 s on 4 vCPUs (Intel Xeon).", "r²SCAN single point, 10 runs (17 atoms, 6×6×6 k-mesh): 9 to 12 s each on 4 vCPUs (AMD EPYC), summing to 1.9 min.", "r²SCAN single point, 6 runs (34 atoms, 48 k-points): 21 to 32 s each on 16 vCPUs (AMD EPYC), summing to 2.6 min.", "Together these used 61 vCPU-minutes."]}}